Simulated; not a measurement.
{"step": "Al(N(CH3)2)Br* → AlBr* + N(CH3)2*", "face": "Al₃Sc(111)", "about": "Part of a network of reactions for the thermal atomic layer deposition of Al3Sc on itself. The slab was cut from the crystal at rev-vdW-DF2's lattice (a = 4.094 Å), and is 7.3 Å thick, with its lowest 50% of atoms held and Al and Sc outermost. In rev-vdW-DF2 it had the lowest surface energy of 9 endings of 5 low-index faces that aren't polar, each in its smallest cell, at chemical potentials midway between those of the film's equilibria with its two neighbouring solids. In rev-vdW-DF2's tests of this slab with Cl, CO and an adatom, a finer k-mesh than the energies' moved an energy of adsorption by up to 0.03 eV (2.3%), a wider cell (where the site was the same) by 0.04 eV (2.8%), and more held layers by 0.11 eV (7.6%), where the percentages are of those energies' mean size.", "method": "Plane-wave PAW DFT in our DFT code. rev-vdW-DF2 made the structures and vibrations, from starts that learned potentials proposed, and r²SCAN+rVV10, optB88-vdW and RPBE are single points on those structures. optB88-vdW is close kin to rev-vdW-DF2, so their agreement shows little, and RPBE has no dispersion, so it binds large fragments too weakly. A star marks what is adsorbed. Each fragment is alone in its cell on a clean face, where a film that grows is crowded and rough. Energies are electronic, with no zero-point energy unless they say so. The slab is Al48Sc16, with its lowest 32 atoms held, in a cell of 1.16 nm² by 25 Å, with a dipole correction. Its k-mesh is 2×2 shifted for structures and 3×3 shifted for energies, which are extrapolated from a Gaussian smearing of 0.2 eV. Each energy had a search for lower electronic states. rev-vdW-DF2's also tested for a magnet, and the other methods have spin only where it found one. Wavenumbers are with the slab held still, so by the reduced mass the stretch of a bond to one of its atoms is too low, by up to about half where that atom is much the lighter. Reactants and products are each at their lowest found, and apart, from runs that aren't among those timed here. Atoms count as bonded within 1.22 times the sum of their covalent radii plus 0.1 Å, and hollows of different stacking aren't told apart.", "search": "The learned potential PET-MAD began 18 scans and 40 guesses with the bonds half made, and refined the lowest, which it also tried at 24 other places. Another learned potential climbed from 32 copies of the lowest tops. DFT tried 4 of the lowest paths, and a lower one may exist. Moves between sites and conformers are taken to be faster than the step. One calculator jumped between all these structures, which is the likely cause of any warning on its trajectory's energy.", "known_errors": ["Against 15 barriers of small molecules on Ru, Rh, Ir and NiAl, derived from measurements (three are those of functionals that match molecular beams, one of them RPBE), the mean absolute error was 0.41 eV (46% of the mean size) in rev-vdW-DF2, 0.50 (55%) in r²SCAN+rVV10, 0.35 (39%) in optB88-vdW and 0.16 (18%) in RPBE. On average rev-vdW-DF2 put the 7 from the gas 0.56 eV (77%) too low, the 5 splittings on the surface 0.29 eV (31%) too low and the 3 recombinations 0.28 eV (22%) too high. In rev-vdW-DF2, 29 differences between them of over 0.2 eV (0.87 on average) were 58% off, and 86% had the right sign. So rev-vdW-DF2 missed our pass mark (0.2 eV and 25%, with differences under 50% off and 85% right in sign). RPBE met it. Trends between faces are barely tested. No measured case had a halogen, a precursor or a large ligand, or was on Mo or a silicide.", "In all 26 whole reactions that were checked against tabulated enthalpies (of metal halides, carbonyls and RuO₄), all four methods put the way from the gaseous precursor to the film too far uphill, by a mean 1.6 to 1.9 eV a molecule (47% to 57% of the mean size). Their spread doesn't show this error, and how it's shared among the steps is unknown.", "A random 162 steps were searched again on PET-MAD alone, about three times as hard and from another seed. In rev-vdW-DF2 its top was over 0.1 eV lower (about 14% of a typical barrier) in 24, and that much higher in 11. Only 10 of the lower ones were converged saddles that lead to the products, and those were at most 0.5 eV lower.", "As a test of the program alone, VASP made r²SCAN+rVV10 single points on the same structures for 1099 steps of smaller fragments without spin. Its barriers differed from our DFT code's by a mean 0.004 eV (0.6% of their mean size), and by at most 0.03."], "outcome": "In DFT a rough band between a minimum of the reactants and one of the products showed no saddle above both, so the top is the highest minimum on it.", "top_above_the_reactants_eV": {"rev-vdW-DF2": 0.68, "r²SCAN+rVV10": 0.73, "optB88-vdW": 0.69, "RPBE": 0.55, "range": "0.18 eV, 27% of their mean size (0.05 eV without RPBE)"}, "reaction_energy_eV": {"rev-vdW-DF2": 0.36, "r²SCAN+rVV10": 0.3, "optB88-vdW": 0.4, "RPBE": 0.29, "range": "0.11 eV, 33% of their mean size (0.10 eV without RPBE)", "signs": "agree"}, "rates": {"about": "By transition-state theory, at kT/h over the highest in free energy of the top and the two sides, with no tunnelling, diffusion or count of equivalent paths. Where two fragments meet, a constant is per site, and is to be multiplied by both coverages. The adsorbate's atoms vibrate harmonically on a rigid slab, with imaginary modes and those under 50 cm⁻¹ raised to that, which understates the entropy of what is loosely bound.", "°C": [200, 300, 400], "forward": {"rev-vdW-DF2_zero_point_change_to_the_top_eV": -0.05, "rev-vdW-DF2_prefactor_over_the_top_at_300_°C_per_s": "1.7e+14", "log10_rate_constant_per_s": {"rev-vdW-DF2": [7.3, 8.7, 9.6], "r²SCAN+rVV10": [6.9, 8.3, 9.3], "optB88-vdW": [7.3, 8.6, 9.6], "RPBE": [8.8, 9.9, 10.6], "range": [1.9, 1.6, 1.3], "range_without_RPBE": [0.4, 0.4, 0.3]}}, "backward": {"rev-vdW-DF2_zero_point_change_to_the_top_eV": -0.02, "rev-vdW-DF2_prefactor_over_the_top_at_300_°C_per_s": "1.6e+14", "log10_rate_constant_per_s": {"rev-vdW-DF2": [10.9, 11.6, 12.1], "r²SCAN+rVV10": [9.8, 10.7, 11.3], "optB88-vdW": [11.2, 11.9, 12.3], "RPBE": [11.6, 12.2, 12.6], "range": [1.8, 1.5, 1.3], "range_without_RPBE": [1.4, 1.2, 1.0]}}}, "in_rev-vdW-DF2": {"apart": {"Al(N(CH3)2)Br*": "Al to 2 Al and 1 Sc; N to 1 Sc", "AlBr*": "Al to 3 Al", "N(CH3)2*": "N to 1 Al and 1 Sc"}, "along_the_path": {"before": {"eV_against_the_top_on_the_structures_mesh": -0.75, "parting_Al1–N7_Å": 1.9, "bonded": "Al to 2 Al and 1 Sc; N to 1 Sc"}, "top": {"eV_against_the_top_on_the_structures_mesh": 0.0, "parting_Al1–N7_Å": 3.58, "bonded": "Al to 3 Al; N to 1 Sc"}, "after": {"eV_against_the_top_on_the_structures_mesh": 0.0, "parting_Al1–N7_Å": 3.58, "bonded": "Al to 3 Al; N to 1 Sc"}}, "at_the_top": {"bonds_to_the_slab_Å": {"Al1–Al(s)": [2.59, 2.59, 2.65], "N7–Sc(s)": [2.04]}, "own_bonds_Å": {"Al1–Br2": 2.3, "C3–N7": 1.45, "N7–C8": 1.45}, "bader_charge_e": -0.65, "bader_charges_e": {"Al1": 0.63, "Br2": -0.77, "C3": 0.33, "N7": -1.13, "C8": 0.33}, "work_function_eV": {"clean": 4.43, "with_it": 4.67}, "d_band_centre_of_the_bonded_atoms_when_clean_eV": 1.95, "largest_move_of_a_slab_atom_Å": 0.46, "wavenumbers_cm-1": "9 27 35 49 67 108 132 137 173 176 202 247 315 424 485 920 1022 1040 1090 1119 1200 1373 1395 1398 1413 1423 1442 2859 2864 2906 2911 2959 2959", "structure_Å": "Al1 0.00 0.00 1.72; Br2 -0.02 0.08 4.01; C3 2.60 -2.87 3.10; H4 3.45 -3.39 3.58; H5 1.94 -2.51 3.91; H6 2.04 -3.60 2.51; N7 3.06 -1.76 2.28; C8 3.79 -0.81 3.10; H9 4.13 0.05 2.51; H10 4.67 -1.28 3.57; H11 3.14 -0.42 3.91; Al(s) -0.13 -1.80 -0.14; Al(s) -1.69 0.96 -0.08; Al(s) 1.49 0.99 -0.16; Sc(s) 2.77 -1.61 0.27"}}, "notes": ["Another path has a saddle in rev-vdW-DF2, at +0.31 eV from this top."], "run_times": ["a search for a fragment's poses with the learned potential PET-MAD (75 atoms): 678 s on 16 vCPUs (Intel Xeon).", "a search for a step's saddles with the learned potential PET-MAD (75 atoms): 644 s on 16 vCPUs (AMD EPYC).", "rev-vdW-DF2 search for a saddle and its ends in our DFT code, with the learned potential PET-MAD choosing the steps, 2 runs (75 atoms): 763 to 1,586 s each on 16 vCPUs (Intel Xeon).", "rev-vdW-DF2 relaxation of a slab in our DFT code (64 atoms): 17 s on 16 vCPUs (AMD EPYC).", "rev-vdW-DF2 single point on a slab in our DFT code, with a search for lower electronic states, 3 runs (64 to 75 atoms): 14 to 605 s each on 16 vCPUs (AMD EPYC, Intel Xeon).", "r²SCAN+rVV10 single point on a slab in our DFT code, with a search for lower electronic states, 2 runs (64 to 75 atoms): 59 to 131 s each on 16 vCPUs (AMD EPYC, Intel Xeon).", "optB88-vdW single point on a slab in our DFT code, with a search for lower electronic states, 2 runs (64 to 75 atoms): 23 to 29 s each on 16 vCPUs (AMD EPYC).", "RPBE single point on a slab in our DFT code, with a search for lower electronic states, 2 runs (64 to 75 atoms): 12 to 40 s each on 16 vCPUs (AMD EPYC, Intel Xeon).", "searches for saddles and their ends with a learned potential, and not DFT (75 atoms): 39 s on one shared H100.", "rev-vdW-DF2 force constants of an adsorbate by finite differences in our DFT code, 2 runs (75 atoms): 309 to 420 s each on 16 vCPUs (AMD EPYC, Intel Xeon)."]}